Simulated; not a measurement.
{"material": "RhBi₂ on BAs(001)", "family": "metallic compounds on III–V and II–VI semiconductors", "design": {"semiconductor": "BAs", "face": "(001)", "contact": "RhBi2"}, "name": "RhBi₂ on BAs(001)", "semiconductor": "BAs", "semiconductor_face": "(001)", "contact": "RhBi2", "contact_structure": "relaxed from COD 1540264", "contact_space_group": "P2_1/c", "spin": "none, so any magnetic order is left out", "terminating_element": null, "segregated_element": null, "method": "Periodic cells of alternating semiconductor and contact, each with two interfaces and its own orientation of the contact, which takes the strain. The learned potential PET-MAD chose each cell's endings and arrangement. Our DFT code then relaxed all but the semiconductor's middle in r²SCAN (PAW, 480 eV). A barrier joins r²SCAN's Fermi level to the bulk's HSE06 band edges through the electrostatic potential in that middle, with spin–orbit coupling in the valence edge. It and the interface energy are means of the cell's two interfaces. The interface energy is against the bulk semiconductor and the strained contact, whose strain energy is the learned potential's, at the chemical potentials given, which are in the middle of any range that is left free, and against the pure element for any added atoms. That with no reservoir has each cell at the potentials that favour it least, of those that the two crystals allow. A relaxation has settled once its forces are under 0.12 eV/Å and the next step promises under 0.03 eV, or once they are under 0.35 eV/Å and two steps have gained under 0.03 eV.", "check_against_measurements": {"summary": "This method failed its comparison with measurements on such contacts. Against 47 published barriers of cleanly laid contacts on III–V crystals, nearly all pure metals and two on an antimony-covered face, it was 0.30 eV off (root mean square), and 0.19 eV too low on average. The difference between two contacts on one crystal was 0.22 eV off, which is worse than the 0.17 eV of predicting none, though the difference between two semiconductors under one metal did beat that. These compounds, the ordered alloys and interface energies are unchecked. So these values are this method's, and aren't known to be a real contact's.", "properties": {}}, "notes": ["arsenic's chemical potential is against its layers as r²SCAN relaxed them, which lie much further apart than in grey arsenic", "every interface is clean and at 0 K; the search lets the outer 3 to 4 Å of each crystal mix, which for a reactive metal can take up most or all of the contact, as that may be only 11 Å thick", "the search is short and can miss the lowest arrangement, and the barriers have no image lowering or band bending", "the k-mesh is shifted to leave out the zone's centre, so states at a band's very edge aren't sampled; a negative barrier means that the Fermi level lies in the band, and its size is rough", "VASP supplied the band edges' small steps from the k-mesh to the true extrema, and the spin–orbit shift"], "caution": "Some of these results are doubtful; see the notes after them.", "electron_barrier_eV": 1.23, "hole_barrier_eV": 0.53, "hse06_band_gap_eV": 1.76, "interface_energy_J_per_m2": 0.42, "interface_energy_with_no_reservoir_J_per_m2": 0.51, "values_are": "means over the cells", "cells_without_a_result": 0, "barrier_standard_error_eV": 0.1, "barrier_standard_error_is": "from the 0.14 eV by which such a contact's cells usually scatter", "chemical_potentials_against_the_elements_eV": {"B": -0.1, "As": -0.1, "Rh": -0.33, "Bi": -0.16}, "cells": [{"contact_face": "(100)", "contact_strains_percent": [-1.3, -3.4], "area_angstrom2": 45.8, "formula": "As45B40Bi19Rh10", "electron_barrier_eV": 1.22, "hole_barrier_eV": 0.54, "interface_energy_J_per_m2": 0.37, "k_mesh": [4, 4, 1], "largest_force_eV_per_angstrom": 0.045, "relaxation_settled": true, "thickest_mixed_layer_angstrom": 0.0, "contact_atoms": 29, "contact_atoms_over_3.6_angstrom_from_the_semiconductors": 20, "structure_from_the_learned_potential": {"lattice_angstrom": [[6.769, 0.0, 0.0], [0.0, 6.769, 0.0], [0.067, -2.317, 42.128]], "species": ["Bi", "Bi", "Bi", "Bi", "Rh", "Rh", "As", "Bi", "As", "As", "As", "As", "B", "B", "B", "B", "As", "As", "As", "As", "B", "B", "B", "B", "As", "As", "As", "As", "B", "B", "B", "B", "As", "As", "As", "As", "B", "B", "B", "B", "As", "As", "As", "As", "B", "B", "B", "B", "As", "As", "As", "As", "B", "B", "B", "B", "As", "As", "As", "As", "B", "B", "B", "B", "As", "As", "As", "As", "B", "B", "B", "B", "As", "As", "As", "As", "B", "B", "B", "B", "As", "As", "As", "As", "B", "B", "B", "B", "As", "As", "As", "As", "Bi", "Bi", "Rh", "Rh", "Bi", "Bi", "Bi", "Bi", "Rh", "Rh", "Bi", "Bi", "Bi", "Bi", "Rh", "Rh", "Bi", "Bi", "Bi", "Bi", "Rh", "Rh"], "cartesian_positions_angstrom": [[5.962, 3.788, -16.556], [0.67, 0.382, -16.507], [2.717, 4.696, -14.789], [4.057, 1.254, -14.616], [5.155, 3.782, -13.897], [1.467, 0.161, -13.829], [5.901, 6.134, -13.658], [0.819, 2.723, -13.625], [1.702, 6.366, -11.436], [5.046, 3.802, -11.39], [5.146, 6.273, -11.254], [1.652, 3.832, -11.241], [3.378, 6.686, -10.223], [3.379, 3.469, -10.177], [0.051, 6.672, -10.152], [6.728, 3.485, -10.139], [3.387, 1.688, -9.098], [6.769, 1.693, -9.071], [3.386, 5.086, -8.886], [6.771, 5.081, -8.842], [1.696, 1.69, -7.847], [5.074, 1.686, -7.845], [5.071, 5.092, -7.704], [1.7, 5.077, -7.703], [5.076, 3.362, -6.587], [1.703, 3.357, -6.582], [1.694, 0.027, -6.578], [5.069, 0.032, -6.572], [3.388, 3.365, -5.382], [3.381, 6.791, -5.376], [0.002, 3.366, -5.39], [-0.001, 6.789, -5.384], [3.385, 5.077, -4.197], [3.385, 1.695, -4.175], [0.001, 5.077, -4.201], [0.0, 1.695, -4.18], [5.077, 1.692, -2.992], [5.077, 5.077, -2.992], [1.692, 1.692, -2.992], [1.692, 5.077, -2.992], [5.077, 3.384, -1.795], [5.077, 6.769, -1.795], [1.692, 3.384, -1.795], [1.692, 6.769, -1.795], [0.0, 6.769, -0.598], [0.0, 3.384, -0.598], [3.384, 6.769, -0.598], [3.384, 3.384, -0.598], [0.0, 1.692, 0.598], [0.0, 5.077, 0.598], [3.384, 1.692, 0.598], [3.384, 5.077, 0.598], [1.692, 5.077, 1.795], [1.692, 1.692, 1.795], [5.077, 5.077, 1.795], [5.077, 1.692, 1.795], [1.692, 6.769, 2.992], [1.692, 3.384, 2.992], [5.077, 6.769, 2.992], [5.077, 3.384, 2.992], [3.384, 3.382, 4.179], [3.384, 6.766, 4.179], [-0.001, 3.382, 4.195], [-0.0, 6.767, 4.196], [3.383, 5.075, 5.368], [3.385, 1.69, 5.368], [-0.001, 5.075, 5.397], [0.001, 1.691, 5.398], [5.054, 5.076, 6.576], [1.714, 1.69, 6.578], [1.71, 5.072, 6.579], [5.057, 1.687, 6.579], [5.045, 3.384, 7.767], [1.722, -0.001, 7.769], [5.048, 6.764, 7.78], [1.719, 3.38, 7.78], [6.756, 3.381, 8.896], [0.01, 6.766, 8.898], [3.394, 3.378, 9.042], [3.373, 6.763, 9.043], [0.012, 5.075, 10.057], [6.753, 1.691, 10.057], [3.388, 5.07, 10.279], [3.376, 1.687, 10.278], [5.185, 5.101, 11.346], [1.578, 1.716, 11.347], [5.157, 1.648, 11.387], [1.606, 5.031, 11.388], [5.482, 3.389, 12.421], [1.282, 0.004, 12.42], [1.228, 3.358, 12.652], [5.536, 6.744, 12.65], [4.198, 3.993, 14.777], [2.565, 0.61, 14.775], [1.712, 3.094, 15.09], [5.049, 6.478, 15.09], [6.087, 2.055, 16.015], [0.674, 5.439, 16.003], [2.624, 2.922, 17.756], [4.141, 6.312, 17.753], [1.699, 5.364, 18.58], [5.069, 1.975, 18.604], [0.73, 1.008, 19.159], [6.04, 4.397, 19.134], [2.644, 4.528, 20.971], [4.126, 1.132, 20.996], [1.681, 0.175, 21.544], [5.087, 3.565, 21.501], [0.727, 2.617, 22.329], [6.034, 5.988, 22.379], [2.632, 6.743, 24.162], [4.141, 3.382, 24.11], [1.713, 2.427, 24.84], [5.055, 5.795, 24.926]]}, "structure_relaxed_in_r2scan": {"lattice_angstrom": [[6.769, 0.0, 0.0], [0.0, 6.769, 0.0], [0.066, -2.449, 42.099]], "species": ["Bi", "Bi", "Bi", "Bi", "Rh", "Rh", "As", "Bi", "As", "As", "As", "As", "B", "B", "B", "B", "As", "As", "As", "As", "B", "B", "B", "B", "As", "As", "As", "As", "B", "B", "B", "B", "As", "As", "As", "As", "B", "B", "B", "B", "As", "As", "As", "As", "B", "B", "B", "B", "As", "As", "As", "As", "B", "B", "B", "B", "As", "As", "As", "As", "B", "B", "B", "B", "As", "As", "As", "As", "B", "B", "B", "B", "As", "As", "As", "As", "B", "B", "B", "B", "As", "As", "As", "As", "B", "B", "B", "B", "As", "As", "As", "As", "Bi", "Bi", "Rh", "Rh", "Bi", "Bi", "Bi", "Bi", "Rh", "Rh", "Bi", "Bi", "Bi", "Bi", "Rh", "Rh", "Bi", "Bi", "Bi", "Bi", "Rh", "Rh"], "cartesian_positions_angstrom": [[5.978, 3.841, -16.585], [0.644, 0.426, -16.535], [2.723, 4.682, -14.807], [4.033, 1.24, -14.62], [5.147, 3.785, -13.926], [1.457, 0.145, -13.852], [5.892, 6.139, -13.716], [0.81, 2.716, -13.686], [1.703, 6.353, -11.456], [5.047, 3.776, -11.405], [5.152, 6.283, -11.295], [1.65, 3.786, -11.264], [3.375, 6.684, -10.24], [3.384, 3.449, -10.181], [0.053, 6.673, -10.172], [6.731, 3.471, -10.146], [3.386, 1.676, -9.088], [6.774, 1.684, -9.067], [3.39, 5.076, -8.905], [6.769, 5.076, -8.864], [1.698, 1.687, -7.845], [5.076, 1.678, -7.849], [5.072, 5.088, -7.712], [1.7, 5.077, -7.716], [5.076, 3.357, -6.593], [1.705, 3.357, -6.587], [1.694, 0.024, -6.582], [5.068, 0.026, -6.576], [3.39, 3.365, -5.385], [3.382, 6.788, -5.38], [0.003, 3.366, -5.394], [-0.001, 6.786, -5.387], [3.385, 5.076, -4.198], [3.385, 1.692, -4.177], [0.0, 5.075, -4.201], [0.0, 1.692, -4.182], [5.077, 1.692, -2.992], [5.077, 5.077, -2.992], [1.692, 1.692, -2.992], [1.692, 5.077, -2.992], [5.077, 3.384, -1.795], [5.077, 6.769, -1.795], [1.692, 3.384, -1.795], [1.692, 6.769, -1.795], [0.0, 6.769, -0.598], [0.0, 3.384, -0.598], [3.384, 6.769, -0.598], [3.384, 3.384, -0.598], [0.0, 1.692, 0.598], [0.0, 5.077, 0.598], [3.384, 1.692, 0.598], [3.384, 5.077, 0.598], [1.692, 5.077, 1.795], [1.692, 1.692, 1.795], [5.077, 5.077, 1.795], [5.077, 1.692, 1.795], [1.692, 6.769, 2.992], [1.692, 3.384, 2.992], [5.077, 6.769, 2.992], [5.077, 3.384, 2.992], [3.385, 3.385, 4.181], [3.384, 6.769, 4.181], [-0.001, 3.384, 4.199], [0.001, 6.769, 4.199], [3.382, 5.077, 5.373], [3.386, 1.693, 5.373], [-0.001, 5.076, 5.405], [0.0, 1.692, 5.405], [5.052, 5.079, 6.584], [1.716, 1.694, 6.585], [1.713, 5.074, 6.589], [5.056, 1.689, 6.589], [5.049, 3.388, 7.778], [1.719, 0.003, 7.779], [5.048, 6.766, 7.794], [1.72, 3.381, 7.794], [6.757, 3.388, 8.913], [0.011, 6.772, 8.914], [3.398, 3.383, 9.054], [3.37, 6.768, 9.054], [0.017, 5.081, 10.082], [6.751, 1.697, 10.082], [3.391, 5.075, 10.287], [3.376, 1.691, 10.287], [5.188, 5.112, 11.365], [1.579, 1.728, 11.365], [5.153, 1.648, 11.409], [1.614, 5.032, 11.41], [5.456, 3.402, 12.447], [1.31, 0.018, 12.446], [1.219, 3.364, 12.678], [5.547, 6.749, 12.676], [4.184, 4.022, 14.824], [2.584, 0.638, 14.824], [1.706, 3.115, 15.13], [5.06, 6.501, 15.126], [6.083, 2.09, 16.025], [0.68, 5.474, 16.016], [2.639, 2.971, 17.796], [4.13, 6.357, 17.79], [1.701, 5.426, 18.619], [5.068, 2.031, 18.631], [0.72, 1.059, 19.15], [6.049, 4.447, 19.128], [2.634, 4.49, 20.977], [4.133, 1.094, 20.995], [1.683, 0.148, 21.514], [5.079, 3.54, 21.468], [0.698, 2.601, 22.296], [6.056, 5.969, 22.351], [2.655, 6.643, 24.129], [4.121, 3.276, 24.067], [1.712, 2.332, 24.782], [5.052, 5.7, 24.876]]}}, {"contact_face": "(001)", "contact_strains_percent": [-1.3, -2.7], "area_angstrom2": 45.8, "formula": "As44B40Bi16Rh8", "electron_barrier_eV": 1.25, "hole_barrier_eV": 0.51, "interface_energy_J_per_m2": 0.47, "k_mesh": [4, 4, 1], "largest_force_eV_per_angstrom": 0.034, "relaxation_settled": true, "thickest_mixed_layer_angstrom": 0.0, "contact_atoms": 24, "contact_atoms_over_3.6_angstrom_from_the_semiconductors": 16, "structure_from_the_learned_potential": {"lattice_angstrom": [[6.769, 0.0, 0.0], [0.0, 6.769, 0.0], [-3.384, 0.975, 38.982]], "species": ["Bi", "Bi", "Bi", "Rh", "Rh", "Bi", "Bi", "As", "As", "As", "As", "B", "B", "B", "B", "As", "As", "As", "As", "B", "B", "B", "B", "As", "As", "As", "As", "B", "B", "B", "B", "As", "As", "As", "As", "B", "B", "B", "B", "As", "As", "As", "As", "B", "B", "B", "B", "As", "As", "As", "As", "B", "B", "B", "B", "As", "As", "As", "As", "B", "B", "B", "B", "As", "As", "As", "As", "B", "B", "B", "B", "As", "As", "As", "As", "B", "B", "B", "B", "As", "As", "As", "As", "B", "B", "B", "B", "As", "As", "As", "As", "Bi", "Bi", "Rh", "Rh", "Bi", "Bi", "Bi", "Bi", "Rh", "Rh", "Bi", "Bi", "Bi", "Bi", "Rh", "Rh", "Bi"], "cartesian_positions_angstrom": [[6.014, 6.439, -16.583], [4.035, 2.168, -14.843], [2.736, 5.553, -14.844], [1.653, 3.241, -13.9], [5.12, 6.628, -13.902], [5.911, 4.124, -13.638], [0.863, 0.738, -13.636], [1.737, 3.764, -11.451], [5.038, 0.38, -11.452], [5.121, 2.967, -11.253], [1.653, 6.353, -11.253], [3.394, 3.417, -10.197], [3.377, 0.032, -10.197], [0.054, 3.368, -10.166], [6.717, 6.756, -10.166], [3.441, 5.1, -8.984], [3.33, 1.714, -8.984], [0.068, 1.681, -8.962], [6.704, 5.066, -8.965], [5.079, 1.701, -7.81], [1.691, 5.084, -7.811], [5.071, 5.071, -7.737], [1.701, 1.686, -7.735], [5.079, 0.012, -6.584], [1.692, 3.396, -6.583], [1.701, 6.759, -6.575], [5.069, 3.376, -6.575], [3.38, 3.383, -5.38], [3.39, 6.768, -5.38], [-0.002, 3.388, -5.385], [0.002, 6.772, -5.385], [3.388, 5.076, -4.187], [3.382, 1.692, -4.187], [-0.002, 5.08, -4.19], [0.003, 1.696, -4.19], [5.077, 1.692, -2.992], [5.077, 5.077, -2.992], [1.692, 1.692, -2.992], [1.692, 5.077, -2.992], [5.077, 3.384, -1.795], [5.077, 6.769, -1.795], [1.692, 3.384, -1.795], [1.692, 6.769, -1.795], [0.0, 6.769, -0.598], [0.0, 3.384, -0.598], [3.384, 6.769, -0.598], [3.384, 3.384, -0.598], [0.0, 1.692, 0.598], [0.0, 5.077, 0.598], [3.384, 1.692, 0.598], [3.384, 5.077, 0.598], [1.692, 5.077, 1.795], [1.692, 1.692, 1.795], [5.077, 5.077, 1.795], [5.077, 1.692, 1.795], [1.692, 6.769, 2.992], [1.692, 3.384, 2.992], [5.077, 6.769, 2.992], [5.077, 3.384, 2.992], [3.384, 3.383, 4.196], [3.384, 6.767, 4.196], [-0.0, 3.383, 4.179], [-0.001, 6.767, 4.18], [3.384, 5.076, 5.398], [3.383, 1.691, 5.399], [0.001, 5.075, 5.368], [-0.002, 1.691, 5.368], [5.098, 5.072, 6.578], [1.668, 1.687, 6.578], [5.096, 1.691, 6.581], [1.671, 5.076, 6.581], [5.107, 6.764, 7.769], [1.66, 3.38, 7.77], [5.105, 3.385, 7.782], [1.664, -0.0, 7.783], [3.372, 3.379, 8.898], [3.395, 6.764, 8.898], [0.009, 3.383, 9.046], [6.757, 6.768, 9.045], [3.369, 5.071, 10.059], [3.397, 1.687, 10.059], [6.76, 5.077, 10.281], [0.006, 1.692, 10.281], [1.802, 1.66, 11.349], [4.962, 5.044, 11.351], [1.772, 5.113, 11.39], [4.992, 1.728, 11.39], [4.666, 6.758, 12.423], [2.096, 3.374, 12.423], [2.151, 0.018, 12.654], [4.613, 3.4, 12.655], [5.951, 6.143, 14.778], [0.815, 2.76, 14.778], [1.666, 0.276, 15.094], [5.1, 3.659, 15.093], [4.058, 1.314, 16.006], [2.71, 4.699, 16.005], [0.761, 0.434, 17.761], [6.012, 3.816, 17.756], [5.079, 1.377, 18.579], [1.692, 4.765, 18.581], [2.656, 2.348, 19.157], [4.12, 5.729, 19.155], [6.033, 2.11, 20.995], [0.737, 5.498, 20.997], [1.69, 3.078, 21.571], [5.078, 6.459, 21.571], [4.144, 4.025, 22.398]]}, "structure_relaxed_in_r2scan": {"lattice_angstrom": [[6.769, 0.0, 0.0], [0.0, 6.769, 0.0], [-3.381, 1.077, 38.94]], "species": ["Bi", "Bi", "Bi", "Rh", "Rh", "Bi", "Bi", "As", "As", "As", "As", "B", "B", "B", "B", "As", "As", "As", "As", "B", "B", "B", "B", "As", "As", "As", "As", "B", "B", "B", "B", "As", "As", "As", "As", "B", "B", "B", "B", "As", "As", "As", "As", "B", "B", "B", "B", "As", "As", "As", "As", "B", "B", "B", "B", "As", "As", "As", "As", "B", "B", "B", "B", "As", "As", "As", "As", "B", "B", "B", "B", "As", "As", "As", "As", "B", "B", "B", "B", "As", "As", "As", "As", "B", "B", "B", "B", "As", "As", "As", "As", "Bi", "Bi", "Rh", "Rh", "Bi", "Bi", "Bi", "Bi", "Rh", "Rh", "Bi", "Bi", "Bi", "Bi", "Rh", "Rh", "Bi"], "cartesian_positions_angstrom": [[6.03, 6.454, -16.62], [4.06, 2.192, -14.835], [2.708, 5.576, -14.836], [1.657, 3.25, -13.932], [5.111, 6.635, -13.932], [5.932, 4.148, -13.687], [0.836, 0.763, -13.687], [1.743, 3.763, -11.463], [5.026, 0.378, -11.463], [5.122, 2.998, -11.284], [1.648, 6.383, -11.283], [3.392, 3.416, -10.207], [3.378, 0.032, -10.207], [0.056, 3.365, -10.189], [6.714, 6.75, -10.188], [3.436, 5.097, -8.992], [3.333, 1.713, -8.992], [0.063, 1.677, -8.982], [6.707, 5.061, -8.982], [5.08, 1.699, -7.824], [1.689, 5.084, -7.823], [5.072, 5.068, -7.747], [1.697, 1.684, -7.747], [5.079, 0.011, -6.594], [1.69, 3.396, -6.594], [1.7, 6.757, -6.585], [5.069, 3.372, -6.585], [3.38, 3.382, -5.388], [3.39, 6.766, -5.387], [-0.002, 3.387, -5.392], [0.002, 6.771, -5.391], [3.389, 5.075, -4.19], [3.38, 1.69, -4.19], [-0.004, 5.078, -4.192], [0.004, 1.694, -4.192], [5.077, 1.692, -2.992], [5.077, 5.077, -2.992], [1.692, 1.692, -2.992], [1.692, 5.077, -2.992], [5.077, 3.384, -1.795], [5.077, 6.769, -1.795], [1.692, 3.384, -1.795], [1.692, 6.769, -1.795], [0.0, 6.769, -0.598], [0.0, 3.384, -0.598], [3.384, 6.769, -0.598], [3.384, 3.384, -0.598], [0.0, 1.692, 0.598], [0.0, 5.077, 0.598], [3.384, 1.692, 0.598], [3.384, 5.077, 0.598], [1.692, 5.077, 1.795], [1.692, 1.692, 1.795], [5.077, 5.077, 1.795], [5.077, 1.692, 1.795], [1.692, 6.769, 2.992], [1.692, 3.384, 2.992], [5.077, 6.769, 2.992], [5.077, 3.384, 2.992], [3.384, 3.383, 4.2], [3.385, 6.767, 4.2], [0.001, 3.381, 4.182], [-0.001, 6.766, 4.182], [3.385, 5.074, 5.406], [3.384, 1.69, 5.407], [0.002, 5.072, 5.375], [-0.002, 1.688, 5.375], [5.1, 5.07, 6.587], [1.668, 1.685, 6.588], [5.097, 1.689, 6.591], [1.671, 5.074, 6.591], [5.104, 6.76, 7.783], [1.665, 3.376, 7.783], [5.105, 3.382, 7.796], [1.664, -0.003, 7.797], [3.374, 3.374, 8.917], [3.395, 6.758, 8.917], [0.014, 3.378, 9.057], [6.755, 6.763, 9.057], [3.368, 5.064, 10.085], [3.402, 1.68, 10.085], [6.762, 5.07, 10.291], [0.008, 1.686, 10.292], [1.804, 1.649, 11.37], [4.966, 5.033, 11.369], [1.77, 5.114, 11.413], [5.0, 1.729, 11.413], [4.7, 6.744, 12.45], [2.07, 3.36, 12.451], [2.168, 0.011, 12.679], [4.602, 3.395, 12.679], [5.979, 6.107, 14.825], [0.792, 2.723, 14.826], [1.681, 0.255, 15.129], [5.09, 3.639, 15.129], [4.077, 1.276, 16.019], [2.694, 4.661, 16.019], [0.747, 0.411, 17.794], [6.025, 3.796, 17.794], [5.083, 1.351, 18.622], [1.689, 4.735, 18.622], [2.663, 2.328, 19.124], [4.109, 5.712, 19.124], [6.045, 2.225, 20.995], [0.729, 5.61, 20.996], [1.696, 3.201, 21.492], [5.077, 6.586, 21.492], [4.125, 4.148, 22.319]]}}], "notes_on_the_results": {"notes": ["in cells 1 and 2 the two interfaces together are rich in the semiconductor's anions, as the search could choose among a face's endings and add atoms; a real contact with fewer to draw on could have another barrier", "the search could add or remove atoms at the chemical potentials given, as if from a reservoir, and the interface energy includes what that gained; had the two crystals been their only source, with pure elements left over, the same cells would give 0.51 J/m², or less if those elements reacted in turn"]}, "run_times": ["structure search with the learned potential PET-MAD, 2 runs (108 to 114 atoms): 410 to 585 s each on 16 vCPUs (AMD EPYC).", "r²SCAN relaxation in our DFT code, 2 runs (108 to 114 atoms): 79 to 84 s each on 16 vCPUs (AMD EPYC).", "r²SCAN single point in our DFT code (114 atoms): 333 s on 16 vCPUs (AMD EPYC).", "r²SCAN single point in our DFT code (108 atoms): 131 s on 16 vCPUs (AMD EPYC)."]}